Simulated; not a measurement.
{"formula": "YZrZn", "space_group": "Cmcm", "property": "Bader charges", "method": {"name": "r²SCAN, with Bader's analysis of the density", "program": "our DFT code", "known_error": "In our tests on over 100 crystals, our DFT code's and VASP's mean charges of an element differed by 0.01 e in the median, and by about 0.3 e at most, in perchlorates, where our DFT code's match a calculation with all the electrons."}, "notes": ["A Bader charge is not an oxidation state: in a salt it's usually smaller, and in an alloy it also counts how the atoms share the space.", "Our own script averages the atoms' charges, and gives any maximum of the density on a bond between two like atoms of a non-metal or metalloid to those atoms.", "Electrons between the atoms, as in an electride, count as an atom's unless the density has a maximum there."], "structure": {"cell": {"a": 3.397, "b": 16.008, "c": 5.01}, "sites": [["Y", "4c", 0, 0.0844, 0.25], ["Zr", "4c", 0, 0.7763, 0.25], ["Zn", "4c", 0, 0.4285, 0.25]], "relaxed_in": "r²SCAN", "starting_structure": "a calculated one from the Alexandria database"}, "values": {"mean_charges_e": {"Y": 1.4, "Zr": -0.02, "Zn": -1.38}, "mean_basin_volumes_Å3": {"Y": 17.4, "Zr": 25.5, "Zn": 25.2}}, "ground_state": {"method": "r²SCAN", "program": "our DFT code", "energy_above_hull_meV_per_atom": 47, "magnetic_order": "none"}, "run_times": {"this_property": ["Our DFT code, r²SCAN single point with Bader charges (6 atoms, 750 k-points): 25 s on 4 vCPUs (AMD EPYC)."]}}